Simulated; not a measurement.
{"formula": "YbAl3(BO3)4", "space_group": "R32", "property": "band gap", "method": {"name": "HSE06, without phonons or spin–orbit coupling", "program": "dft", "known_error": "We have no test on such magnets, and in our tests on 44 magnetic insulators of 3d metals HSE06 missed the measured gap by 0.7 eV on average."}, "notes": ["Spin–orbit coupling, which is left out, splits a partly filled f shell, and may change this gap markedly.", "Coordinates of k are in the reciprocal axes of the conventional cell.", "The remaining notes are on the crystal's structure and ground state.", "r²SCAN binds trivalent Yb too weakly, by about 0.6 eV for each Yb atom beyond its usual error, and divalent YbCl₂ by 0.4, in our tests against measurement. It also puts Yb's filled 4f levels too high, which narrows the gap of a compound of divalent Yb or closes it.", "r²SCAN can choose the wrong magnetic order, or give one to a crystal that really has none."], "caution": "The crystal's structure or ground state is in some doubt; see the notes after the results.", "structure": {"cell": {"a": 9.268, "c": 7.198}, "sites": [["Yb", "3a", 0, 0, 0], ["Al", "9d", 0.4443, 0, 0], ["B", "3b", 0, 0, 0.5], ["B", "9e", 0.5565, 0, 0.5], ["O", "9e", 0.1488, 0, 0.5], ["O", "9e", 0.4083, 0, 0.5], ["O", "18f", 0.033, 0.8168, 0.1866]], "relaxed_in": "r²SCAN", "starting_structure": "a measured one from the Crystallography Open Database"}, "values": {"band_gap_eV": 3.96, "gap_type": "direct", "valence_top_at": "zone-boundary point k = (0.5, 0.5, 0)", "conduction_bottom_at": "zone-boundary point k = (0.5, 0.5, 0)", "least_direct_gap_eV": 3.96, "band_gap_with_spin_orbit_eV": null}, "ground_state": {"method": "r²SCAN", "program": "dft", "energy_above_hull_meV_per_atom": 0, "band_gap_eV": 0.42, "band_gap_with_spin_orbit_eV": 0.45, "magnetic_order": "ferromagnetic", "kind_of_order_is_decided_in_this_method": false}, "notes_on_the_results": {"notes": ["Both edges belong to the minority spin.", "HSE06 with spin–orbit coupling isn't set up here for magnets. The change that the coupling makes in r²SCAN would leave a gap of 3.99 eV, but what it does to this partly filled shell there needn't hold in HSE06.", "The remaining notes are on the crystal's structure and ground state.", "The magnetic order is undecided, since the lowest states are too close to rank with confidence.", "A distortion to a lower symmetry strains the crystal by up to 0.5% and shifts atoms by up to 0.05 Å, which is averaged out in the structure that is given."]}, "run_times": {"this_property": ["HSE06 single point with band energies (20 atoms, 48 k-points, bands at 4 k-points, spin-polarised): 6.0 min on 16 vCPUs (AMD EPYC)."]}}